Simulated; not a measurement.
{"formula": "CaSeO4", "space_group": "I4_1/a", "property": "point defect", "of": {"defect": "La on Ca's site"}, "method": {"name": "r²SCAN supercell at one k-point, searched from several starting structures in PBEsol, corrected for its size, and set against HSE06's band edges", "program": "VASP 6.6.1, with our DFT code for the band edges and the permittivity, and pydefect 0.10.1 for the correction"}, "notes": ["Charges from +1 to −1 were calculated, in a supercell of 60 atoms whose images lie 9.9 Å apart. There, at one mean-value k-point, away from Γ, VASP relaxed eleven defect structures with PBEsol, and then, with r²SCAN, the best at each charge that the defect held. A relaxation stops, often at its first step in the second functional, once it is predicted to gain under 4 meV more in the first or 8 meV in the second, and that gain is counted. One that runs out of steps may have up to 50 meV left. The size correction (after Kumagai and Oba) uses a static permittivity of 8.7 to 10.1 by axis.", "Where La has a partly filled d or f shell, its levels are less sure, since r²SCAN misplaces such a shell.", "The remaining notes are on the crystal's structure and ground state.", "The gap in r²SCAN is typically 20 to 30% too narrow, by our tests."], "caution": "Some of these results are doubtful; see the notes after them.", "values": {"host_band_gap_eV": 5.78, "stable_charges": null, "transition_levels": [{"charges": "+1/0", "above_valence_band_eV": null, "below_conduction_band_eV": null}, {"charges": "0/-1", "above_valence_band_eV": null, "below_conduction_band_eV": null}], "formation_energy_with_fermi_level_at_valence_band_top_eV": {"+1": -2.6, "0": null, "-1": 5.86}, "formation_energy_with_fermi_level_in_mid_gap_eV": 0.29, "growth_for_these_energies": {"chemical_potentials_from_elements_at_0_K_eV": {"La": -8.67, "Ca": -6.43}, "in_equilibrium_with": ["solid CaSeO₃ from the Materials Project", "solid La₂O₂(SeO₄) (structure by analogy)", "solid La₂(SeO₃)₃ from the Materials Project"]}, "unpaired_electrons": {"+1": 0, "0": 1, "-1": 0}}, "structure": {"origin_choice": 2, "cell": {"a": 5.055, "c": 11.631}, "sites": [["Ca", "4a", 0, 0.25, 0.125], ["Se", "4b", 0, 0.25, 0.625], ["O", "16f", 0.1319, 0.009, 0.7014]], "relaxed_in": "r²SCAN", "starting_structure": "a calculated one from the Materials Project"}, "ground_state": {"method": "r²SCAN", "program": "our DFT code", "energy_above_hull_meV_per_atom": 0, "magnetic_order": "none"}, "notes_on_the_results": {"notes": ["Aligned by the mean electrostatic potential, HSE06's valence-band top lies 0.84 eV below r²SCAN's, and its conduction-band bottom 0.50 eV above r²SCAN's, whose gap is 4.44 eV with the supercell's settings. Unless it is said below, a deep level stays put while those edges move, so its depth changes by that edge's shift.", "The charges' crossing (+1/−1) lies 4.23 eV above the valence-band top.", "At a charge of +1, it has 8 O at 2.48 to 2.51 Å, where Ca had 8 O at 2.44 to 2.50 Å. At a charge of −1, it has 8 O at 2.02 to 2.61 Å, where Ca had 8 O at 2.44 to 2.50 Å, and 2 O atoms have moved 0.6 to 0.7 Å off their sites. At a charge of 0 the defect has the localised electron. 26% of its orbital is on one O, with 26% on one Se and 37% in all on three more O nearby. The first O's bond to Se, of 1.67 Å, lengthens by 0.25 Å, its bond to La, of 2.48 Å, shortens by 0.25 Å, and its bond to Ca, of 2.51 Å, shortens by 0.18 Å. The O moves 0.38 Å relative to those neighbours.", "By these energies the crystal can't form from O₂ at 1000 K and 1 bar (−1.10 eV for O), so the growth that needs the least of that gas is taken, whether or not it is the best.", "The following capture's numbers are only for information, and aren't settled, since the energy of one of its two charges isn't. At a charge of 0 the defect can capture a hole from the valence-band top, which frees 3.98 eV. The atoms then move, by 3.0 amu^½ Å in mass-weighted distance, and give 2.09 eV to phonons, so the emission peaks at 1.89 eV. Of that relaxation, 0.40 eV is the correction for the cell's size, mostly for the ions' polarisation beyond it. The motion and its forces are only those within the cell. By the forces that set off that motion, the phonons' mean energy is 60 meV, and so the Huang–Rhys factor is 35. That makes the band 0.83 eV wide at half its height in the cold, and 0.92 eV at 300 K. The two states' parabolas cross 0.43 eV up, which is the classical barrier to capture without light. Any error in HSE06's gap passes into these energies.", "At a charge of 0 the electron is loosely trapped. In our tests such ones came out up to 1.1 eV deeper than in HSE06, so that charge's energy and levels aren't settled.", "These numbers aren't settled, and are only for information. The charges that came out stable are +1, 0 and −1. With the Fermi level at the valence-band top, the formation energy came out at 1.38 eV at a charge of 0. A localised carrier's energy is from an orbital of the distorted cell without it, and moves with its band edge from r²SCAN to HSE06. Counted from the valence-band top, the runs put the level (+1/0) at 3.98 eV and the level (0/−1) at 4.48 eV.", "With the Fermi level less than 2.60 eV above the valence-band top its energy is below zero, so it would form until it had pushed the Fermi level back.", "Only the nearest neighbours are listed, so longer bonds may be left out. HSE06 often makes so wide a gap too narrow, by a few tenths of an eV or, in the widest, by over 2 eV, so levels may lie further from one edge or both than is given, and one just inside the true gap may be missed. The edges' error also passes into the formation energies of charged states, and of those with a shallow or localised carrier.", "Another form of this crystal is 1 meV per atom lower, so this one may be unstable to a distortion that this supercell can't hold."], "on_the_method": {"known_error": "Twenty donors' levels were 0.15 eV from measured ones on average, but the seven deeper than 0.1 eV were 0.4 off and the worst 1.4; formation energies were 0.5 eV off for Schottky and Frenkel pairs, nearly all in halides, and a like calculation of neutral oxygen vacancies was 0.8 eV off."}}, "run_times": {"this_property": ["Our DFT code, r²SCAN single point (12 atoms, 75 k-points): 6 s on 4 vCPUs (AMD EPYC).", "Our DFT code, HSE06 single point with band energies (12 atoms, 32 k-points, bands at 1 k-point): 21 s on 16 vCPUs (AMD EPYC).", "Our DFT code, r²SCAN single point with band energies (12 atoms, 128 k-points, bands at 4 k-points): 9 s on 4 vCPUs (AMD EPYC).", "Our DFT code, r²SCAN DFPT Γ-point phonons, permittivity and Born charges with their ground state (12 atoms, 75 k-points, further k-points of its own for the field's response): 24 s on 16 vCPUs (Intel Xeon).", "pydefect, finite-size charge corrections, 16 runs: 2 to 3 s each on 4 vCPUs, summing to 35 s.", "Its runs, timed or not, include those on the perfect crystal, and any on an element, but not those behind its hull of competing phases."]}}